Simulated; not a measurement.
{"material": "amorphous SiO₂/largely crystalline HfO₂ with an oxide layer of 50% Dy and 50% Pr", "family": "dipole layers between amorphous silica and largely crystalline hafnia", "design": {"dopant": "Pr", "codopant": "Dy", "share": 50}, "added_cations_1e14_per_cm2": {"Dy": 3.63, "Pr": 3.63}, "method": "Learned potentials made this structure. NEP89 quenched the two films, and PET-MAD relaxed them, and then, with every mass set to 25 u, melted the middle of the stack at 5000 K, held it at 3200 K for 4.5 ps, cooled it to 1400 K in 9 ps and then to 100 K, and relaxed it. r²SCAN in our DFT code at 500 eV (PAW, Γ point, dipole correction) then relaxed it for up to 12 steps, towards 0.12 eV/Å. Atoms tagged 0 stayed where the potentials put them, and those tagged 2 moved as one body. The undoped stacks' and crystalline oxides' values were calculated beforehand in our DFT code, with the same PAW files. A threshold shift is the vacuum step of a blank, which is the same stack with a layer of HfO₂, less this stack's. The learned potential is poor for open 4f shells, so it melted Y in place of Dy, and only the DFT relaxation tells the two apart. There Dy is trivalent, with its 4f electrons held in the core, so their levels are left out of the gap. The learned potential is poor for open 4f shells, so it melted La in place of Pr, and only the DFT relaxation tells the two apart. There Pr is trivalent, with its 4f electrons held in the core, so their levels are left out of the gap.", "check_against_measurements": "This method missed its check: for six elements, differences between mean shifts were 0.32 V off, where 0.25 was allowed and predicting no change gives 0.44. That supports a large change's direction, and not its size. The other quantities are unchecked. Measured with Dy alone, in other stacks: about −0.25 V from a 1 nm cap, of which an unknown share reached the interface (Van Elshocht et al., Journal of Vacuum Science and Technology B 27, 209, 2009). No measured shift was compared for Pr.", "limits": "There is no silicon channel, gate metal or fixed charge, and the layer was put at the interface by hand. The potentials have no explicit long-range electrostatics. PET-MAD's energies favour large dipoles more than r²SCAN's do, so it probably exaggerates differences between layers. The slab's free faces can set its gap. The melt's height is fixed by an assumed volume for each oxide, which the added thickness mostly repeats.", "note": "This is one small glass. Its step scatters from glass to glass by 0.6 to 1.2 V, depending on the layer, so only the mean of many is a prediction. A state's shares are as our DFT code divides it among the atoms, and another division would give other shares.", "caution": "Some of these results are doubtful; see the notes after them.", "zero_of_the_shifts": "The blank only adds HfO₂ to HfO₂, which should shift nothing, yet its vacuum step lies 0.26 ± 0.05 V from that of the stack with no layer, for an unknown cause. So the zero of these shifts is unsure by about that much, and those from the blank were mostly more negative than the measured ones.", "threshold_shift_of_all_cells_V": {"mean": -0.549, "standard_error": 0.068, "cells": 128, "mean_from_the_stack_with_no_layer": -0.284}, "r2SCAN": {"vacuum_step_hafnia_less_silica_eV": -0.961, "slab_gap_eV": 4.236, "highest_filled_state_shares": {"O": 0.92, "Si": 0.02, "Hf": 0.0, "Dy": 0.01, "Pr": 0.05}, "lowest_empty_state_shares": {"O": 0.55, "Si": 0.06, "Hf": 0.05, "Dy": 0.04, "Pr": 0.3}, "threshold_shift_V": -1.038, "largest_force_left_eV_per_angstrom": 1.871, "dopants": {"Dy": {"effective_coordination_number": 6.17, "oxygen_bond_angstrom": 2.284, "share_of_its_oxygens_on_Si": 0.26, "share_of_its_oxygens_on_Hf": 0.78}, "Pr": {"effective_coordination_number": 5.32, "oxygen_bond_angstrom": 2.408, "share_of_its_oxygens_on_Si": 0.73, "share_of_its_oxygens_on_Hf": 0.32}}, "Si_O_Si_bridges": 40, "oxygens_on_one_Si": 16, "O_O_bonds": 0}, "HSE06_on_that_structure": {"vacuum_step_hafnia_less_silica_eV": -1.087, "slab_gap_eV": 5.282}, "structure_from_the_learned_potentials": {"cell_angstrom": [10.5, 10.5, 29.0], "elements": "O O O O Si O O Si O O O Si O O Si O O Si O O O O O O O O O O Si O Si O Si O O Si O Si O O O O Si O Si O O Si O O Si Si Si O O Si O O O O O Si Si O Si Si O Si Si Si O O O O O O O O O O O Hf Hf O Hf Hf O O O O O O O O O O O O O Hf O Hf O Hf O O O Hf O O O O Hf O O O O O Hf O Hf O Hf Hf Hf Hf Hf Hf Hf Hf O O O Hf Hf O O Hf O O O Hf O Hf O O O O Dy O Dy O O O Pr O Dy Pr Dy Pr Pr O O O", "tags": "10111101010011110011001101001001100010001001010101010111000000010100100111211111222121211122212122222212121112221111221211211111212212222222111211111111111111111111", "positions_angstrom": [[1.055, 2.04, 9.628], [8.316, 8.392, 5.274], [6.497, 4.113, 10.536], [2.366, 0.847, 12.078], [0.112, 2.992, 10.564], [0.709, 1.851, 14.341], [6.318, 6.711, 5.095], [8.906, 6.031, 13.865], [1.421, 1.264, 5.349], [6.573, 0.385, 10.176], [6.534, 1.057, 5.774], [5.37, 5.598, 5.787], [4.033, 0.034, 10.182], [4.263, 4.935, 9.325], [6.288, 7.685, 12.992], [9.873, 2.273, 11.785], [9.181, 1.003, 5.415], [1.27, 0.757, 8.646], [6.497, 8.839, 11.874], [8.663, 10.3, 11.864], [0.269, 9.429, 5.55], [5.67, 9.144, 5.582], [2.17, 6.37, 11.771], [3.057, 7.314, 8.934], [2.613, 5.385, 7.39], [4.287, 3.337, 11.598], [7.86, 4.992, 7.951], [8.038, 2.604, 7.132], [4.983, 3.722, 10.151], [3.978, 0.631, 5.55], [2.709, 4.539, 6.006], [9.577, 6.205, 9.791], [3.166, 7.445, 12.594], [3.137, 3.019, 6.303], [5.168, 0.045, 7.847], [8.206, 8.943, 8.174], [1.49, 10.024, 9.75], [0.126, 0.5, 5.932], [1.202, 4.577, 5.413], [2.591, 0.856, 7.719], [1.026, 4.166, 11.247], [9.595, 8.329, 7.595], [6.825, 8.054, 5.856], [4.782, 7.034, 12.608], [2.78, 1.459, 6.218], [4.997, 2.334, 9.225], [8.992, 4.563, 5.612], [1.237, 5.192, 12.512], [10.44, 6.802, 5.621], [8.388, 4.541, 14.063], [10.389, 5.257, 6.094], [2.695, 10.243, 11.002], [3.793, 6.082, 8.23], [2.237, 10.397, 15.674], [9.447, 3.574, 9.614], [7.471, 9.763, 10.957], [3.939, 5.173, 5.118], [8.042, 10.459, 7.608], [7.034, 8.044, 7.485], [0.086, 0.824, 7.545], [4.993, 6.322, 7.187], [9.786, 8.22, 5.98], [7.77, 4.099, 6.601], [8.208, 8.891, 9.766], [9.235, 4.966, 8.82], [5.203, 0.737, 9.33], [6.305, 4.276, 5.943], [5.329, 0.082, 6.224], [0.808, 0.522, 15.257], [7.97, 1.132, 6.496], [10.423, 5.112, 7.728], [2.778, 8.747, 11.662], [1.774, 6.837, 19.671], [9.506, 1.925, 18.369], [5.742, 7.089, 23.851], [9.827, 7.099, 20.228], [4.554, 3.571, 20.221], [7.058, 3.495, 19.784], [4.695, 0.128, 20.241], [2.305, 9.113, 18.702], [8.504, 1.838, 22.089], [1.784, 8.834, 23.477], [4.371, 0.086, 22.378], [7.743, 1.684, 13.871], [9.618, 3.588, 22.378], [5.888, 5.352, 19.663], [5.783, 5.332, 21.895], [10.355, 5.946, 12.97], [2.408, 6.8, 16.772], [7.42, 8.738, 17.772], [8.184, 7.084, 23.903], [2.932, 0.085, 23.902], [3.255, 5.336, 22.09], [7.1, 5.3, 17.978], [0.491, 7.087, 23.849], [9.778, 3.607, 20.284], [5.742, 3.585, 23.853], [0.534, 8.834, 21.892], [2.932, 3.585, 23.905], [1.784, 5.335, 23.477], [8.183, 0.085, 23.901], [7.036, 8.834, 23.478], [4.288, 5.368, 18.211], [1.784, 1.833, 23.477], [2.948, 3.64, 16.522], [0.532, 5.336, 21.891], [10.248, 0.043, 20.096], [0.64, 8.692, 19.733], [4.548, 7.104, 20.177], [3.255, 1.837, 22.089], [8.506, 8.835, 22.088], [8.504, 5.336, 22.087], [8.361, 3.671, 18.293], [5.104, 0.307, 15.9], [10.381, 0.35, 16.56], [0.029, 9.962, 14.187], [8.183, 3.587, 23.905], [5.782, 1.827, 21.895], [3.343, 7.287, 18.514], [0.532, 1.826, 21.893], [6.473, 1.782, 15.48], [7.267, 0.428, 19.203], [7.035, 1.834, 23.479], [6.193, 9.189, 16.231], [3.347, 3.386, 18.451], [0.459, 5.303, 19.815], [0.502, 1.969, 19.715], [8.85, 10.488, 17.815], [4.369, 3.586, 22.381], [5.865, 1.763, 19.787], [2.932, 7.085, 23.903], [5.783, 8.833, 21.895], [1.752, 3.824, 19.616], [9.621, 0.086, 22.376], [7.035, 5.335, 23.479], [3.255, 8.835, 22.088], [0.492, 3.587, 23.847], [4.37, 7.087, 22.378], [5.742, 0.086, 23.851], [0.491, 0.086, 23.849], [7.095, 6.96, 19.932], [9.496, 0.995, 13.214], [2.164, 4.514, 13.648], [9.621, 7.086, 22.376], [7.578, 6.666, 12.962], [4.766, 1.952, 18.101], [7.662, 0.104, 16.131], [7.367, 2.82, 16.813], [8.512, 6.944, 18.306], [2.121, 1.594, 18.611], [3.098, 2.524, 13.244], [9.832, 5.145, 18.15], [5.151, 2.905, 14.347], [6.13, 8.177, 14.533], [0.98, 7.401, 9.75], [10.014, 8.7, 18.052], [3.415, 0.174, 17.548], [0.812, 8.061, 15.576], [6.093, 8.905, 19.702], [6.845, 3.662, 12.652], [3.682, 5.361, 15.556], [2.641, 7.432, 14.103], [9.292, 6.954, 15.136], [4.766, 8.682, 17.685]]}, "structure_after_r2SCAN": {"cell_angstrom": [10.5, 10.5, 29.0], "elements": "O O O O Si O O Si O O O Si O O Si O O Si O O O O O O O O O O Si O Si O Si O O Si O Si O O O O Si O Si O O Si O O Si Si Si O O Si O O O O O Si Si O Si Si O Si Si Si O O O O O O O O O O O Hf Hf O Hf Hf O O O O O O O O O O O O O Hf O Hf O Hf O O O Hf O O O O Hf O O O O O Hf O Hf O Hf Hf Hf Hf Hf Hf Hf Hf O O O Hf Hf O O Hf O O O Hf O Hf O O O O Dy O Dy O O O Pr O Dy Pr Dy Pr Pr O O O", "tags": "10111101010011110011001101001001100010001001010101010111000000010100100111211111222121211122212122222212121112221111221211211111212212222222111211111111111111111111", "positions_angstrom": [[1.031, 2.028, 9.625], [8.316, 8.392, 5.274], [6.38, 3.931, 10.391], [2.501, 0.663, 12.048], [-0.148, 2.746, 10.504], [0.74, 1.747, 13.776], [6.318, 6.711, 5.095], [8.682, 5.912, 13.645], [1.421, 1.264, 5.349], [6.456, 0.329, 10.19], [6.534, 1.057, 5.774], [5.37, 5.598, 5.787], [3.974, -0.213, 10.059], [4.195, 4.916, 9.299], [5.992, 7.299, 12.511], [9.524, 1.702, 11.403], [9.181, 1.003, 5.415], [1.27, 0.757, 8.646], [6.181, 8.451, 11.408], [8.103, 9.941, 12.19], [0.269, 9.429, 5.55], [5.67, 9.144, 5.582], [1.863, 6.166, 11.408], [3.071, 7.346, 8.871], [2.613, 5.385, 7.39], [4.114, 3.392, 11.558], [7.86, 4.992, 7.951], [8.038, 2.604, 7.132], [4.827, 3.649, 10.107], [3.978, 0.631, 5.55], [2.709, 4.539, 6.006], [9.583, 6.16, 9.828], [2.988, 7.162, 12.164], [3.137, 3.019, 6.303], [5.168, 0.045, 7.847], [8.206, 8.943, 8.174], [1.413, 9.992, 9.698], [0.126, 0.5, 5.932], [1.202, 4.577, 5.413], [2.591, 0.856, 7.719], [0.552, 3.853, 11.465], [9.595, 8.329, 7.595], [6.825, 8.054, 5.856], [4.543, 6.588, 12.069], [2.78, 1.459, 6.218], [4.738, 2.234, 9.242], [8.992, 4.563, 5.612], [0.952, 5.128, 12.361], [10.44, 6.802, 5.621], [8.442, 4.369, 13.819], [10.389, 5.257, 6.094], [2.658, 10.1, 10.924], [3.793, 6.082, 8.23], [1.818, 10.047, 15.406], [9.356, 3.51, 9.507], [7.23, 9.594, 10.905], [3.939, 5.173, 5.118], [8.042, 10.459, 7.608], [7.034, 8.044, 7.485], [0.086, 0.824, 7.545], [4.993, 6.322, 7.187], [9.786, 8.22, 5.98], [7.77, 4.099, 6.601], [8.224, 8.94, 9.768], [9.235, 4.966, 8.82], [5.096, 0.67, 9.331], [6.305, 4.276, 5.943], [5.329, 0.082, 6.224], [0.674, 0.346, 14.564], [7.97, 1.132, 6.496], [10.423, 5.112, 7.728], [2.583, 8.523, 11.372], [1.554, 6.738, 19.098], [9.452, 1.765, 17.656], [5.516, 6.95, 23.057], [9.565, 6.985, 19.368], [4.347, 3.388, 19.404], [6.89, 3.395, 19.145], [4.476, 0.028, 19.368], [2.113, 8.97, 18.135], [8.279, 1.698, 21.295], [1.559, 8.695, 22.683], [4.145, -0.054, 21.584], [7.325, 1.786, 13.562], [9.393, 3.448, 21.584], [5.718, 5.191, 18.868], [5.557, 5.193, 21.101], [10.228, 6.089, 12.938], [2.061, 6.638, 16.244], [7.178, 8.64, 17.022], [7.958, 6.944, 23.11], [2.706, -0.054, 23.108], [3.03, 5.196, 21.296], [6.941, 5.031, 17.164], [0.266, 6.948, 23.055], [9.576, 3.492, 19.495], [5.516, 3.446, 23.059], [0.309, 8.694, 21.098], [2.707, 3.446, 23.111], [1.558, 5.196, 22.683], [7.958, -0.055, 23.108], [6.811, 8.695, 22.685], [4.086, 5.225, 17.431], [1.559, 1.694, 22.684], [2.719, 3.402, 15.735], [0.307, 5.196, 21.097], [10.038, -0.08, 19.399], [0.348, 8.594, 18.955], [4.381, 6.919, 19.446], [3.03, 1.697, 21.295], [8.281, 8.695, 21.294], [8.278, 5.197, 21.293], [8.265, 3.509, 17.694], [4.708, 0.063, 15.2], [9.698, 0.509, 15.399], [0.072, 9.777, 13.419], [7.958, 3.447, 23.111], [5.557, 1.688, 21.102], [3.073, 7.146, 17.9], [0.306, 1.687, 21.099], [6.023, 1.651, 15.17], [7.092, 0.273, 18.519], [6.81, 1.694, 22.686], [5.867, 8.978, 15.533], [3.133, 3.221, 17.641], [0.26, 5.21, 19.026], [0.364, 1.835, 18.988], [8.524, 10.448, 16.96], [4.144, 3.447, 21.588], [5.712, 1.653, 18.986], [2.707, 6.945, 23.109], [5.558, 8.694, 21.101], [1.535, 3.722, 18.773], [9.395, -0.053, 21.582], [6.81, 5.196, 22.686], [3.03, 8.696, 21.294], [0.266, 3.448, 23.053], [4.145, 6.948, 21.585], [5.517, -0.053, 23.057], [0.266, -0.054, 23.055], [6.91, 6.782, 19.027], [9.073, 0.861, 13.109], [1.964, 4.572, 13.465], [9.395, 6.946, 21.582], [7.318, 6.322, 12.63], [4.667, 1.845, 17.211], [7.258, -0.122, 15.312], [7.246, 2.258, 16.544], [8.318, 6.794, 17.313], [1.998, 1.444, 17.925], [2.818, 2.504, 13.22], [9.672, 5.011, 17.357], [4.931, 3.099, 14.223], [5.681, 7.697, 14.051], [0.926, 7.494, 9.518], [9.828, 8.737, 17.169], [3.286, -0.039, 17.046], [0.586, 7.872, 14.909], [5.935, 8.738, 18.937], [6.54, 3.757, 12.575], [3.569, 5.368, 15.025], [2.592, 7.257, 13.699], [8.806, 6.908, 14.91], [4.541, 8.464, 17.04]]}, "notes_on_the_results": {"known_limit": "Where our DFT code holds a lanthanide's 4f shell in the core, it uses pslibrary's PAW files with an added f projector. That projector was set by agreement with VASP, so a repeat in VASP isn't wholly independent. "}, "run_times": ["melt and quench of 2 cells with the learned potential PET-MAD, 64 runs (164 atoms): 3,172 to 6,674 s each on 4 vCPUs (AMD EPYC, Intel Xeon).", "r²SCAN relaxation in our DFT code, 128 runs (164 atoms): 151 to 1,107 s each on 16 vCPUs (AMD EPYC, Intel Xeon).", "HSE06 single point in our DFT code, 4 runs (164 atoms): 592 to 872 s each on 16 vCPUs (AMD EPYC, Intel Xeon)."]}